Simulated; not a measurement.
{"formula": "CrSi2", "space_group": "P6_222", "property": "point defect", "of": {"defect": "B on Si's site"}, "method": {"name": "r²SCAN supercell at one k-point, searched from several starting structures in PBEsol, corrected for its size, and set against HSE06's band edges", "program": "VASP 6.6.1, with our DFT code for the band edges and the permittivity, and pydefect 0.10.1 for the correction", "known_error": "Twenty-four acceptors' levels were 0.26 eV from measured ones on average, and mostly too deep; formation energies were 0.5 eV off for Schottky and Frenkel pairs, nearly all in halides, and a like calculation of neutral oxygen vacancies was 0.8 eV off."}, "notes": ["Charges from +1 to −1 were calculated, in a supercell of 72 atoms whose images lie 9.9 Å apart. There, at one mean-value k-point, away from Γ, VASP relaxed six defect structures with PBEsol, and then, with r²SCAN, the best at each charge that the defect held. A relaxation stops, often at its first step in the second functional, once it is predicted to gain under 4 meV more in the first or 8 meV in the second, and that gain is counted. One that runs out of steps may have up to 50 meV left. The size correction (after Kumagai and Oba) uses a static permittivity of 49 to 56 by axis.", "Only the nearest neighbours are listed, so longer bonds may be left out.", "The remaining notes are on the crystal's structure and ground state.", "A real form can lie above another if it is made at high pressure or temperature. DFT can also misrank two forms, as r²SCAN puts rutile above anatase, and hcp Co above bcc.", "r²SCAN puts the magnetic metals Cr, Fe and Co too low in energy beside many of their compounds, so one that has been made can seem unstable, most of all where that element is among its competing phases.", "In an intermetallic compound, boride, carbide or silicide of a transition metal, the gap in r²SCAN can be too wide as well as too narrow."], "caution": "Some of these results are doubtful; see the notes after them.", "values": {"host_band_gap_eV": 1.38, "stable_charges": [0, -1], "further_charges_may_be_stable": true, "transition_levels": [{"charges": "0/-1", "above_valence_band_eV": null, "below_conduction_band_eV": null}], "formation_energy_with_fermi_level_at_valence_band_top_eV": {"0": null, "-1": 1.64}, "formation_energy_with_fermi_level_in_mid_gap_eV": 0.95, "growth_for_these_energies": {"favours_the_defect": "most", "chemical_potentials_from_elements_at_0_K_eV": {"B": -0.16, "Si": 0.0}, "in_equilibrium_with": ["solid CrB₂ from the Materials Project"]}}, "structure": {"cell": {"a": 4.365, "c": 6.314}, "sites": [["Cr", "3c", 0.5, 0, 0], ["Si", "6i", 0.1662, 0.3324, 0]], "relaxed_in": "r²SCAN", "starting_structure": "a measured one from the Crystallography Open Database"}, "ground_state": {"method": "r²SCAN", "program": "our DFT code", "energy_above_hull_meV_per_atom": 21, "magnetic_order": "none"}, "notes_on_the_results": {"notes": ["Aligned by the mean electrostatic potential, HSE06's valence-band top lies 0.40 eV below r²SCAN's, and its conduction-band bottom 0.41 eV above r²SCAN's, whose gap is 0.58 eV with the supercell's settings. Unless it is said below, a deep level stays put while those edges move, so its depth changes by that edge's shift.", "The level (0/−1) isn't settled: at a charge of 0, not every starting structure settled in the search for a distortion that traps its hole. It isn't known whether the defect can turn positive.", "At a charge of −1, it has 5 Si at 2.32 to 2.43 Å and 5 Cr at 2.41 to 2.53 Å, where Si had 5 Cr at 2.45 to 2.52 Å and 5 Si at 2.45 to 2.52 Å.", "These further numbers aren't settled. With a calculated band mass of 1.2 free-electron masses, a hydrogen-like model would bind the hole at a charge of 0 by under 0.01 eV.", "These numbers aren't settled, and are only for information. With the Fermi level at the valence-band top, the formation energy came out at 1.63 eV or less at a charge of 0. A bound isn't a run's energy, but that of the next charge with a weakly bound carrier added.", "The remaining notes are on the crystal's structure and ground state.", "The crystal lies 21 meV per atom above another structure of this formula, one from the Materials Project in space group I4/mmm."]}, "run_times": {"this_property": ["Our DFT code, r²SCAN single point (9 atoms, 108 k-points): 5 s on 4 vCPUs (AMD EPYC).", "Our DFT code, HSE06 single point with band energies (9 atoms, 180 k-points, bands at 2 k-points): 39 s on 16 vCPUs (AMD EPYC).", "Our DFT code, r²SCAN single point with band energies (9 atoms, 245 k-points, bands at 4 k-points): 5 s on 4 vCPUs (AMD EPYC).", "Our DFT code, r²SCAN DFPT Γ-point phonons, permittivity and Born charges with their ground state (9 atoms, 486 k-points, 486-point k-mesh for the density and further k-points of its own for the field's response): 30 s on 16 vCPUs (AMD EPYC).", "pydefect, finite-size charge corrections, 5 runs: 2 s each on 4 vCPUs (AMD EPYC), summing to 10 s.", "Its runs, timed or not, include those on the perfect crystal, and any on an element, but not those behind its hull of competing phases."]}}